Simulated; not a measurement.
{"formula": "BaB4O7", "space_group": "Pnma", "property": "lattice thermal conductivity", "of": {"temperature_K": 600}, "method": {"name": "the phonons' Boltzmann equation with three-phonon, four-phonon and isotope scattering, and wave-like tunnelling between branches, on forces from r²SCAN", "program": "The DFT code, phono3py 4.13 and FourPhonon 1.3, with our own scripts for the force constants", "known_error": "Our test against measurement left out runs that failed such a check."}, "notes": ["Wavevectors q are in the reciprocal axes of the conventional cell.", "The remaining notes are on the crystal's structure and ground state.", "The measured crystal that matches it was made under high pressure, and may be only metastable at normal pressure.", "The gap in r²SCAN is typically 20 to 30% too narrow, by our tests."], "caution": "Some of these results are doubtful; see the notes after them.", "structure": {"cell": {"a": 9.014, "b": 10.997, "c": 4.306}, "sites": [["Ba", "4c", 0.1473, 0.25, 0.2297], ["B", "8d", 0.0894, 0.6264, 0.2062], ["B", "8d", 0.1578, 0.0005, 0.7216], ["O", "4c", 0.3665, 0.25, 0.7861], ["O", "8d", 0.0634, 0.1045, 0.7041], ["O", "8d", 0.1089, 0.6059, 0.8748], ["O", "8d", 0.1957, 0.538, 0.3777]], "relaxed_in": "r²SCAN", "starting_structure": "a measured one from the Crystallography Open Database"}, "values": {"conductivity_W_per_m_K": null}, "ground_state": {"method": "r²SCAN", "program": "dft", "energy_above_hull_meV_per_atom": 0, "magnetic_order": "none"}, "notes_on_the_results": {"notes": ["The conductivity isn't settled, since the mesh of phonons is too coarse for it.", "The solution itself came to 5.81 W/(m K), as a mean over directions. That and the figures below may be far off, and count as no values. The force constants were fitted to the forces in 36 randomly displaced supercells, with Born charges found by perturbation theory with r²SCAN.", "By direction, the solution came to 5.11 W/(m K) along a, 6.14 along b and 6.18 along c.", "The heat capacity is 3.77 MJ/(m³ K). In displacements as large as classical thermal motion's, the cubic forces are 15% of the harmonic ones. The strongest bonds set that figure, which says little of a loosely held atom. Over all the modes, most of which carry little heat, the phonons' widths are on average 2.1% of their frequencies. Four-phonon collisions make 8% of the scattering of those that carry the heat.", "Half of the heat is carried by phonons below 77 cm⁻¹, and nine tenths below 473, in a spectrum that reaches 1345. Half is carried by free paths of over 28 nm, in modes that hold 0.40% of the heat capacity. Half is carried by phonons that are faster than 3.5 km/s, and half by those that live longer than 8.5 ps. These medians follow whichever modes still carry the heat, so more scattering can raise them.", "By frequency, in steps of 100 cm⁻¹ from zero, the shares of the heat are 59, 10, 10, 7, 4, 3, 1 and 1%, with 4% above 800. By branch, counted from the lowest at each wavevector, the first 6 carry 28, 22, 8, 0, 1 and 0%, and the other 138 together 41%.", "These are the 8 modes with the largest shares of the heat on this mesh of 81 wavevectors, each with its number of equivalent wavevectors, its frequency, speed and lifetime, and their joint share: branch 1 at q = (0, 0, 1/9), ×2, 43 cm⁻¹, 4.6 km/s, 45 ps, 6.9%; branch 1 at q = (0, 1/3, 0), ×2, 53 cm⁻¹, 4.8 km/s, 24 ps, 5.4%; branch 3 at q = (0, 1/3, 0), ×2, 78 cm⁻¹, 6.5 km/s, 12 ps, 5.0%; branch 2 at q = (0, 0, 1/9), ×2, 44 cm⁻¹, 4.9 km/s, 28 ps, 4.8%; branch 2 at q = (0, 1/3, 0), ×2, 55 cm⁻¹, 4.7 km/s, 21 ps, 4.7%; branch 1 at q = (1/3, 0, 0), ×2, 61 cm⁻¹, 4.1 km/s, 19 ps, 4.0%; branch 1 at q = (0, 1/3, 1/9), ×4, 61 cm⁻¹, 3.7 km/s, 15 ps, 3.4%; branch 2 at q = (0, 1/3, 1/9), ×4, 67 cm⁻¹, 3.9 km/s, 14 ps, 3.2%. The modes nearest Γ also stand for the longer waves that the mesh misses, so their shares, and those of the lowest frequencies, depend on the mesh.", "It would be 8% higher without four-phonon scattering, 1% higher with one isotope of each element, and the same by relaxation times, which treat every collision as resisting the flow. Tunnelling between modes gives 21% of it, or 1.2 W/(m K), which is left out of the shares of the heat above. Our own correction for the longest sound waves, which phono3py's mesh samples poorly, gives 16% of the conductivity. In grains of 100 nm, whose walls scatter every phonon, it is 4.45 W/(m K), or 77% as much. Of the heat in those grains, tunnelling aside, half is carried below 163 cm⁻¹ and nine tenths below 570, and the lowest three branches carry 42%. With the bulk crystal's tunnelling, the conductivity within such a grain is 4.26 W/(m K) along a, 4.49 along b and 4.62 along c. Tunnelling isn't calculated again for the mean values without four-phonon scattering, with one isotope of each element and in grains, but is held at 1.2 W/(m K).", "By the fitted force constants, the lowest optical mode at Γ is 85 cm⁻¹, with 92% of its kinetic energy on Ba; and the lowest mode of the waves that double the cell, at q = (0, 1/2, 0), is 75 cm⁻¹, moving the atoms mostly along a, with 75% of its kinetic energy on Ba and 18% on O.", "A separate calculation of its harmonic spectrum, by frozen waves, found no imaginary mode at its own wavevectors."]}, "run_times": {"this_property": ["Drawing of randomly displaced supercells: 6 s on 4 vCPUs (AMD EPYC).", "r²SCAN single point, 40 runs: from 9 s (144 atoms, 2 k-points) to 46 s (240 atoms, 4 k-points) on 16 vCPUs (AMD EPYC), summing to 15 min.", "r²SCAN DFPT permittivity and Born charges with their ground state (48 atoms, 24 k-points, further k-points of its own for the field's response): 28 s on 16 vCPUs (AMD EPYC).", "phono3py and FourPhonon, phonon Boltzmann transport with three-phonon scattering and randomly sampled four-phonon processes, after a fit of force constants to given forces (48 atoms, 81 three-phonon q-points): 8.8 min on 16 vCPUs (Intel Xeon).", "Together these used 6.3 vCPU-hours."]}}